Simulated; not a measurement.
{"formula": "Cr5MnSi2", "space_group": "P-4m2", "property": "plasma frequency and Fermi velocity", "method": {"name": "r²SCAN", "program": "The DFT code and BoltzTraP2 26.3.1", "known_error": "In our tests on 28 metals, its plasma frequencies missed the measured ones by 13% in the median and were mostly too high, most of all in the magnets Fe and FeSn, at 1.7 and 2.6 times the measured."}, "notes": ["BoltzTraP2 interpolated the bands from 600 irreducible k-points. The sums over the Fermi surface are at 300 K, without spin–orbit coupling. The plasma frequency is Drude's, unscreened. All electrons are taken to have one mean free path λ, which isn't calculated. Correlations that make electrons heavier are left out.", "These are the figures of the magnetic order that is given, and can change much with that order.", "The remaining notes are on the crystal's structure and ground state.", "r²SCAN puts the magnetic metals Cr, Fe and Co too low in energy beside many of their compounds, so one that has been made can seem unstable, most of all where that element is among its competing phases.", "r²SCAN can give a metal moments that are too large, or that the real one lacks, and can choose the wrong order."], "caution": "The crystal's structure or ground state is in some doubt; see the notes after the results.", "structure": {"cell": {"a": 4.516, "c": 4.537}, "sites": [["Cr", "1a", 0, 0, 0], ["Cr", "4k", 0.2489, 0.5, 0.2476], ["Mn", "1d", 0, 0, 0.5], ["Si", "2g", 0, 0.5, 0.7473]], "relaxed_in": "r²SCAN", "starting_structure": "a guess, made by putting other elements into another crystal's structure, and relaxing or resizing it with learned potentials"}, "values": {"plasma_frequency_eV": 3.77, "rms_fermi_velocity_1e5_m_per_s": 3.15, "resistivity_times_mean_free_path_1e-16_ohm_m2": 11.4, "lowest_plasma_frequency_eV": 3.57, "highest_plasma_frequency_eV": 4.14, "resistivity_times_mean_free_path_along_best_axis_1e-16_ohm_m2": 9.37, "resistivity_times_mean_free_path_along_worst_axis_1e-16_ohm_m2": 12.7, "spin_polarisation_of_current_percent": -19}, "ground_state": {"method": "r²SCAN", "program": "dft", "energy_above_hull_meV_per_atom": 41, "magnetic_order": "ferrimagnetic"}, "notes_on_the_results": {"notes": ["The plasma frequency is 3.57 eV in the ab plane and 4.14 along c, with a root mean square of 3.77.", "The resistivity times λ is 12.7 × 10⁻¹⁶ Ω m² in the ab plane and 9.37 along c, with a harmonic mean of 11.4.", "The mean plasma frequency is 2.40 eV for the majority spin and 2.91 eV for the minority spin, which add in squares. In these sums the two spins have 0.34 and 0.29 states per eV and atom, with root-mean-square velocities of 2.74 and 3.57 × 10⁵ m/s. With one relaxation time, the current's spin polarisation is 19%, in favour of the minority spin.", "The remaining notes are on the crystal's structure and ground state.", "In its magnetic order, a distortion strains the crystal by up to 0.2% and shifts atoms by up to 0.02 Å, which is averaged out in the structure that is given."]}, "run_times": {"this_property": ["r²SCAN single point with band energies, 3 runs (8 atoms, 1,008 k-points, spin-polarised): from 25 s (bands at 600 k-points) to 44 s (bands at 320 k-points) on 16 vCPUs (AMD EPYC), summing to 1.8 min.", "BoltzTraP2, band interpolation and Boltzmann transport, 2 runs (8 atoms, 12 bands): 5 s (196 irreducible k-points) and 6 s (600 irreducible k-points) on 4 vCPUs (AMD EPYC).", "Together these used 29 vCPU-minutes."]}}